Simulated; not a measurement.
{"formula": "NdMgSn", "space_group": "I4/mmm", "property": "surface energy and work function", "of": {"face": "(1 1 0)", "termination": "half a plane of Mg, with NdSn at 1.59 Å beneath it as cut"}, "method": {"name": "r²SCAN on a slab", "program": "our DFT code", "known_error": "In our r²SCAN tests, work functions were 0.2 eV too low on average and up to 0.7 (37 faces of 16 crystals), and five elements' mean surface energies within 21% of measurement; compounds' are untested."}, "notes": ["The surface stress is rough: in our test on one face of a metal, it went from 0.8 to 1.9 N/m with the mesh and the thickness.", "The cut leaves half of one plane on each side, and a face that ends in a whole plane can have very different values.", "The cut breaks 7.7 Mg–Sn (3.12 Å), 7.7 Nd–Mg (3.50 Å), 7.7 Nd–Sn (3.22 Å) and 3.9 Mg–Mg (3.18 Å) bonds per nm², for the two new faces together.", "The slab is bare and stoichiometric. A learned potential (PET-OMat) chose its cut and starting positions, from which r²SCAN relaxed it. A reconstruction may have been missed, and no other thickness was tried.", "The values leave out spin–orbit coupling.", "The remaining notes are on the crystal's structure and ground state.", "Nd is calculated as trivalent, with its 4f electrons held in the core, so their moment and levels are left out. Its PAW file is pslibrary's, regenerated with an added f projector that was set by agreement with VASP.", "The ground state's values with spin–orbit coupling are our DFT code's without it, plus the changes that VASP finds in r²SCAN, since our DFT code can't add it with our PAW files that hold 4f electrons in the core."], "caution": "The crystal's structure or ground state is in some doubt; see the notes after the results.", "values": {"surface_energy_J_per_m2": 0.96, "work_function_eV": 3.68, "tensile_surface_stress_averaged_over_directions_N_per_m": 0.6, "outer_atoms_move_out_from_slab_middle_A": {"Mg": -0.27}}, "structure": {"cell": {"a": 4.501, "c": 16.217}, "sites": [["Nd", "4e", 0, 0, 0.1649], ["Mg", "4c", 0, 0.5, 0], ["Sn", "4e", 0, 0, 0.3669]], "relaxed_in": "r²SCAN", "starting_structure": "a calculated one from the Materials Project", "slab": {"atoms": 60, "thickness_A": 15.9, "surface_cell": {"a": 6.37, "b": 16.22, "gamma": 90.0}}}, "ground_state": {"method": "r²SCAN", "program": "our DFT code", "energy_above_hull_meV_per_atom": 0, "magnetic_order_without_4f_moments": "none"}, "notes_on_the_results": {"notes": ["Another cut of this face gives 0.96 J/m², as the mean of its two sides.", "The remaining notes are on the crystal's structure and ground state.", "Learned potentials relaxed some other structures of this formula and put them higher, and DFT didn't calculate them, so one may still be lower."]}, "run_times": {"this_property": ["The learned potential PET-OMat, first guess at the structure, which DFT may not use (6 atoms): 8 s on 4 vCPUs (Intel Xeon).", "The learned potential PET-OMat, screening and relaxations of candidate slabs, 3 runs (at most 112 atoms): from 32 s (1 face) to 1.8 min (12 faces) on 16 vCPUs, summing to 3.1 min.", "Our DFT code, r²SCAN relaxation in a fixed cell, 5 runs (cell with vacuum): from 13 s (12 atoms, 64 k-points, 4 steps) to 1.7 min (48 atoms, 24 k-points, 4 steps) on 16 vCPUs (AMD EPYC), summing to 5.6 min.", "Our DFT code, r²SCAN single point, 4 runs: from 32 s (12 atoms, 144 k-points, cell with vacuum) to 80 s (6 atoms, 1,260 k-points) on 4 vCPUs (AMD EPYC), summing to 3.6 min.", "Our DFT code, r²SCAN single point, 6 runs: from 30 s (12 atoms, 720 k-points) to 1.7 min (48 atoms, 48 k-points, cell with vacuum) on 16 vCPUs (AMD EPYC), summing to 7.5 min.", "Together these used 4.6 vCPU-hours.", "These runs were for 5 cuts of its faces together."]}}